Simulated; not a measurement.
{"film": "amorphous InGaZnO₄", "defect": "an oxygen vacancy", "method": "Plane-wave PAW DFT in VASP 6.6.1, with the potentials In_d, Ga_d_GW, Zn, O and H, at 450 eV, in a periodic amorphous cell of about 72 metal atoms, made self-consistent at the one k-point (¼, ¼, ¼). Each run begins with a rough one in PBEsol, which in a charged cell gives a BRMIX warning, as it starts from neutral atoms. Every run is a single point at a structure that r²SCAN relaxed in our DFT code, in a cell that a learned potential had quenched. A defect's structure is a minimum from a search about one site. It needn't be the lowest there, nor its charge the stable one. The cell has one defect for about 100 O, and a uniform background cancels any charge. Its O are matched to the perfect film's by the least movement, which also names any vacant site, and a distance from the defect is from the nearest of that site and its H. r²SCAN and LAK are meta-GGAs, and HSE06 is a screened hybrid. A shift is a core electron's binding energy, as XPS sees it, less its element's mean in the perfect cell. An initial-state shift has no hole, and is that of the depth of r²SCAN's 1s level, for the metals too. A shift with the hole comes from the cost in total energy of taking an electron from one atom's O 1s, In 3d, Ga 2p or Zn 2p shell and out of the cell, while the valence electrons relax, without spin, and the atoms and the other core electrons are held. That cost less the 1s level's depth is set against its mean over eight O, or two atoms of that metal, drawn at random from the perfect cell, and the difference is added to the initial-state shift. A defect's cell is aligned with the perfect one on the levels of the half of the atoms that lie furthest from the defect. The atoms described are any hydroxyl's O, the nearest metal to any H on metal and, where electrons are trapped, the nearby metal or pair of metals whose spheres gain most s electrons in r²SCAN. Beside an H, those must also match the metals that hold the electrons in our DFT code. If that leaves no O or no metal, the most changed one is added, which is that within 4 Å whose 1s level the defect moves most, up or down. In, Ga and Zn count as bonded to O within 2.65, 2.35 and 2.5 Å, and to H within 2.45, 2.2 and 2.25, and H to O within 1.3.", "film's_making": "The film is modelled by 8 cubic, periodic and stoichiometric cells of 168 atoms, with no surface and no hydrogen of their own. A learned potential cooled each from a melt, at 10 K/ps from 1,900 to 700 K, at no pressure. r²SCAN relaxed the cells to zero pressure, though a cube keeps a shear stress of about 1 GPa, and aged them: it put a vacancy (neutral, and +2) or a proton at each O, or a hydride beside each metal atom, relaxed, undid that and relaxed again, and kept any form that was over 0.04 eV lower with no O–O or metal–metal bond. A wider search can still find lower ones. A sputtered or ALD film isn't made so, and its structure may differ.", "known_errors": "An initial-state shift can have the wrong sign beside a defect: in our first 450 or so defects, r²SCAN's hole added 0.4 to 1.0 eV at a hydroxyl, and took 0.3 to 1.0 eV from a metal with trapped electrons, 0.2 ± 0.1 from a hydride's metal and 0.1 ± 0.2 from an O beside a vacancy. Beside a charged defect that was alone, with no free carriers, the shifts would be roughly 0.2 eV higher for each positive charge and lower for each negative one, which can be 100% of them, and that isn't added. The few drawn atoms leave the zero of the shifts with a hole unsure by about 0.04 eV, or 8% of a shift of 0.5 eV. In five defects' cells, a cutoff of 600 eV or four k-points moved r²SCAN's shifts by at most 0.01 eV, or 2% of their mean size. Between gases, such shifts were within about 5% of those of PySCF with all electrons, though each metal had only two or three gases. No larger cell was tried, and no second code has repeated a film.", "lab_check": "Against hydroxyls' measured O 1s shifts in eight crystalline hydroxides and oxyhydroxides, r²SCAN's were 14% (0.16 eV) off on average, mostly too small, which passes our bar of 25%. LAK's and HSE06's were 12% off. In amorphous InGaZnO₄, ZnGa₂O₄ and ZnAl₂O₄, seven separations of O 1s from a metal's line, less the same in that metal's own oxide, were 92% (0.23 eV) off in r²SCAN, which misses that bar, though the sources themselves scatter by 0.1 to 0.3 eV. The shifts of metal–metal bonds in GaSe and InSe had the right sign and were 33% too small, but are too few for a test. No shift at a vacancy or a hydride was checked.", "series": "XPS shifts: oxygen vacancies in amorphous InGaZnO₄", "cell": {"name": "cell 6, site 161", "atoms_with_no_defect": "In24 Ga24 Zn24 O96", "side_Å": 12.75, "film's_density_g/cm³": 5.84}, "charge": "0", "metals_about_the_vacant_site_in_the_perfect_film": "InGa3", "atoms_within_4_Å_of_the_defect_or_described_below,_by_their_numbers_in_this_cell,_xyz_in_Å": "the vacant site: 0.00 0.00 0.00; Ga 42: -1.40 1.07 -0.06; Ga 35: -0.11 -1.78 1.44; Ga 28: 0.63 -1.36 -1.76; In 22: 2.11 1.04 0.28; O 95: 2.15 -0.79 -0.76; O 140: 0.00 -2.42 -0.30; O 103: -2.76 -0.33 -0.35; O 142: -1.76 1.60 1.71; O 147: -0.32 -0.50 2.88; O 104: -1.16 -1.14 -2.68; O 125: 1.10 2.25 1.98; O 150: 1.64 2.68 -0.97; O 97: 1.22 0.02 -3.16; O 128: -1.82 -2.44 1.68; O 101: -2.35 2.42 -1.05; O 135: 2.79 -0.02 2.17; Ga 31: -2.86 -0.77 -2.11; O 96: 1.33 -2.58 2.28; In 13: -0.51 1.65 3.45; Zn 58: -1.56 -3.59 -0.10", "about_this_form": ["In r²SCAN this form's highest filled level lies over the conduction edge or within 0.3 eV of it, so in a larger cell the band may take its electrons."], "atoms": [{"line": "O 1s of atom 95", "is": "the most changed O within 4 Å", "neighbours_(and_how_many_O_each_metal_has)": "Ga at 1.91 Å (5 O), In at 2.11 Å (5 O), In at 2.15 Å (6 O)", "from_the_defect_Å": 2.41, "in_the_perfect_film": "Ga at 1.92 Å (6 O), In at 2.10 Å (6 O), In at 2.12 Å (6 O)", "moved_from_there_Å": 0.21, "initial-state_shift_in_r²SCAN_eV": -0.24, "of_which_the_change_from_the_perfect_film_eV": 0.38, "shift_with_the_hole_eV": {"r²SCAN": -0.5, "LAK": -0.53, "HSE06": -0.56}}, {"line": "Ga 2p of atom 42", "is": "a metal with a share of the trapped electrons", "neighbours": "O at 1.88, 1.93 and 1.97 Å; nearest metal Ga at 3.12 Å", "from_the_defect_Å": 1.76, "in_the_perfect_film": "O at 1.83, 1.85, 1.88 and 1.89 Å; nearest metal Ga at 3.08 Å", "moved_from_there_Å": 0.22, "s_electrons_gained_in_r²SCAN": 0.14, "initial-state_shift_in_r²SCAN_eV": -0.2, "of_which_the_change_from_the_perfect_film_eV": -0.31, "shift_with_the_hole_eV": {"r²SCAN": -1.16, "LAK": -1.23, "HSE06": -1.29}}], "other_atoms_within_4_Å": {"columns": "the atom (and its neighbours), its distance from the defect in Å, its initial-state shift in r²SCAN, and the change in that from the perfect film, in eV", "rows": ["Ga 35 (4 O, was 5 O) 2.29 0.32 0.24", "Ga 28 (5 O, was 6 O) 2.31 0.25 0.10", "In 22 (5 O, was 6 O) 2.37 0.10 0.16", "O 140 (Ga2Zn, was InGa2Zn2) 2.43 0.19 0.28", "O 103 (Ga2Zn) 2.80 -0.15 -0.14", "O 142 (In2Ga) 2.93 -0.24 -0.09", "O 147 (In3Ga) 2.95 0.43 0.34", "O 104 (Ga2Zn2) 3.14 0.28 0.03", "O 125 (In2GaZn) 3.19 0.22 0.11", "O 150 (In3) 3.29 -0.56 0.00", "O 97 (InGa2Zn) 3.39 0.54 0.06", "O 128 (InGaZn2) 3.48 -0.27 -0.02", "O 101 (Ga2Zn) 3.53 -0.19 -0.21", "O 135 (In2GaZn) 3.53 -0.30 0.03", "Ga 31 (4 O) 3.64 0.12 -0.05", "O 96 (In2GaZn) 3.69 -0.07 0.29", "In 13 (6 O) 3.86 0.47 0.08", "Zn 58 (4 O) 3.92 0.20 0.10"]}, "initial-state_shifts_in_r²SCAN_of_the_cell's_95_O": {"mean_change_from_the_perfect_film_of_the_13_within_4_Å_eV": 0.08, "greatest_eV": {"here": 0.78, "at_the_same_sites_in_the_perfect_film": 0.78}, "number_over_+0.8_eV": {"here": 0, "at_the_same_sites_in_the_perfect_film": 0}}, "mean_seconds_for_one_hole_on_16_vCPUs,_with_the_last_two_starting_from_r²SCAN's_orbitals": {"the start in PBEsol": 289, "r²SCAN": 542, "LAK": 604, "HSE06": 3432}, "run_times": ["r²SCAN ground state, with core levels and field gradients, in VASP, 2 runs (167 to 168 atoms): 497 to 668 s each on 16 vCPUs (AMD EPYC, Intel Xeon).", "single points with a core hole in r²SCAN, then LAK, then HSE06, in VASP, 2 runs (167 atoms): 3,859 to 5,879 s each on 16 vCPUs (AMD EPYC).", "LAK ground state, with core levels and field gradients, in VASP (167 atoms): 847 s on 16 vCPUs (Intel Xeon).", "HSE06 ground state, with core levels and field gradients, in VASP (167 atoms): 4,175 s on 16 vCPUs (AMD EPYC)."]}